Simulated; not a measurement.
{"formula": "CuGe2Se4", "space_group": "P-42m", "property": "Bader charges", "method": {"name": "r²SCAN+rVV10, with Bader's analysis of the density", "program": "our DFT code", "known_error": "In our tests on over 100 crystals, our DFT code's and VASP's mean charges of an element differed by 0.01 e in the median, and by about 0.3 e at most, in perchlorates, where our DFT code's match a calculation with all the electrons."}, "notes": ["A Bader charge is not an oxidation state: in a salt it's usually smaller, and in an alloy it also counts how the atoms share the space.", "Our own script averages the atoms' charges, and gives any maximum of the density on a bond between two like atoms of a non-metal or metalloid to those atoms.", "Electrons between the atoms, as in an electride, count as an atom's unless the density has a maximum there."], "values": {"mean_charges_e": {"Cu": 0.41, "Ge": 0.85, "Se": -0.53}, "mean_basin_volumes_Å3": {"Cu": 15.0, "Ge": 17.8, "Se": 29.1}}, "structure": {"cell": {"a": 5.574, "c": 5.374}, "sites": [["Cu", "1a", 0, 0, 0], ["Ge", "2f", 0.5, 0, 0.5], ["Se", "4n", 0.2613, 0.2613, 0.2266]], "relaxed_in": "r²SCAN+rVV10", "starting_structure": "a calculated one from the Alexandria database"}, "ground_state": {"method": "r²SCAN+rVV10", "program": "our DFT code", "energy_above_hull_meV_per_atom": 88, "magnetic_order": "none"}, "run_times": {"this_property": ["Our DFT code, r²SCAN+rVV10 single point with Bader charges (7 atoms, 588 k-points): 35 s on 4 vCPUs (Intel Xeon)."]}}